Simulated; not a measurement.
{"series": "Core levels after adsorption of aldehydes and ketones on dried amorphous SiO₂, with strained, exposed Si and 1.4 free OH per nm²", "what_changes": "the groups on the carbonyl", "about": "These values are gathered from the members' own records, and the series may have further members that aren't given here. A pair of members is compared in the methods that have both. The methods disagree on it if two put it in opposite orders, each by more than any stated margin, and it's otherwise too close to tell if one is within that margin. Signs are counted likewise. A percentage is null where the mean size is within the margin. Agreement between methods doesn't show that they're right.", "quantities": [{"quantity": "O 1s binding energy from the clean face's vacuum level, in eV", "methods_and_checks": ["Plane-wave PAW DFT in VASP 6.6.1, as the difference of total energies with and without a core hole, corrected on a surface for the hole's periodic images. Each functional takes the same structure, which r²SCAN+rVV10 in our DFT code relaxed, mostly from a learned potential's proposal. Each element's binding energies are tied to one measured line, so the functionals' agreement on their size shows little, and it's their changes between members that test them. The runs have a frozen core, and on our test molecules r²SCAN's 2p shifts of Al, Si, P and S were on average 6 to 7% larger than all-electron PySCF's, by up to 0.6 eV, and some metals' were off by as large a share or more. A small shift whose initial- and final-state parts nearly cancel can be off by a larger one. A member with unlike atoms of an element gives the sort that its note names. Unless the quantity names an element, that atom can be of another element from one member to the next, as the one that binds comes first. Outside metals each face has its own zero, its vacuum level, so a change of binding energy between faces includes that of their potentials, and spectra wouldn't show it as it stands. Members can differ in their site and coverage, and their own records have the known errors."], "members": [{"member": "MeCHO", "note": "1s of O in MeCHO, bonded to C, and to Si of the surface; its own record has a doubt; its sort is unchecked against measurements. Its energy was slow to settle, probably as electrons drifted into a level that the hole pulls down, so every functional's value may include some or all of that transfer.", "r²SCAN": 540.64, "HSE06": 540.74, "PBEsol": 540.64}, {"member": "acetone", "note": "1s of O in acetone, bonded to C, and to Si of the surface; its own record has a doubt; its sort is unchecked against measurements. Its energy was slow to settle, probably as electrons drifted into a level that the hole pulls down, so every functional's value may include some or all of that transfer.", "r²SCAN": 540.33, "HSE06": 540.38, "PBEsol": 540.31}, {"member": "butanal", "note": "1s of O in butanal, bonded to C, and to Si of the surface; its own record has a doubt; its sort is unchecked against measurements. Its energy was slow to settle, probably as electrons drifted into a level that the hole pulls down, so every functional's value may include some or all of that transfer.", "r²SCAN": 540.57, "HSE06": 540.64, "PBEsol": 540.55}, {"member": "benzaldehyde", "note": "1s of O in benzaldehyde, bonded to C, and to Si of the surface; its sort is unchecked against measurements", "r²SCAN": 539.35, "HSE06": 539.36, "PBEsol": 539.36}], "agreement": {"margin": 0.1, "all methods": {"on_each_member's_sign": {"agree": 4, "disagree": 0}, "on_each_pair's_order": {"agree": 5, "disagree": 0, "too_close_to_tell": 1}}, "HSE06 against r²SCAN": {"on_each_member's_sign": {"agree": 4, "disagree": 0}, "on_each_pair's_order": {"agree": 5, "disagree": 0, "too_close_to_tell": 1}, "mean_difference": 0.0575, "mean_absolute_difference_as_percent_of_the_mean_size": 0.0, "mean_absolute_difference_in_changes_between_members_as_percent_of_their_mean_size": 7.1}, "PBEsol against r²SCAN": {"on_each_member's_sign": {"agree": 4, "disagree": 0}, "on_each_pair's_order": {"agree": 5, "disagree": 0, "too_close_to_tell": 1}, "mean_difference": -0.0075, "mean_absolute_difference_as_percent_of_the_mean_size": 0.0, "mean_absolute_difference_in_changes_between_members_as_percent_of_their_mean_size": 2.7}}}, {"quantity": "shift of the named atom's line from the free molecule's, in eV", "methods_and_checks": ["Plane-wave PAW DFT in VASP 6.6.1, as the difference of total energies with and without a core hole, corrected on a surface for the hole's periodic images. Each functional takes the same structure, which r²SCAN+rVV10 in our DFT code relaxed, mostly from a learned potential's proposal. Each element's binding energies are tied to one measured line, so the functionals' agreement on their size shows little, and it's their changes between members that test them. The runs have a frozen core, and on our test molecules r²SCAN's 2p shifts of Al, Si, P and S were on average 6 to 7% larger than all-electron PySCF's, by up to 0.6 eV, and some metals' were off by as large a share or more. A small shift whose initial- and final-state parts nearly cancel can be off by a larger one. A member with unlike atoms of an element gives the sort that its note names. Unless the quantity names an element, that atom can be of another element from one member to the next, as the one that binds comes first. Outside metals each face has its own zero, its vacuum level, so a change of binding energy between faces includes that of their potentials, and spectra wouldn't show it as it stands. Members can differ in their site and coverage, and their own records have the known errors."], "members": [{"member": "MeCHO", "note": "1s of O in MeCHO, bonded to C, and to Si of the surface; counted from free MeCHO's O bonded to C; its own record has a doubt; its sort is unchecked against measurements. Its energy was slow to settle, probably as electrons drifted into a level that the hole pulls down, so every functional's value may include some or all of that transfer.", "r²SCAN": 2.19, "HSE06": 2.28, "PBEsol": 2.07}, {"member": "acetone", "note": "1s of O in acetone, bonded to C, and to Si of the surface; counted from free acetone's O bonded to C; its own record has a doubt; its sort is unchecked against measurements. Its energy was slow to settle, probably as electrons drifted into a level that the hole pulls down, so every functional's value may include some or all of that transfer.", "r²SCAN": 2.55, "HSE06": 2.59, "PBEsol": 2.43}, {"member": "butanal", "note": "1s of O in butanal, bonded to C, and to Si of the surface; counted from free butanal's O bonded to C; its own record has a doubt; its sort is unchecked against measurements. Its energy was slow to settle, probably as electrons drifted into a level that the hole pulls down, so every functional's value may include some or all of that transfer.", "r²SCAN": 2.37, "HSE06": 2.43, "PBEsol": 2.26}, {"member": "benzaldehyde", "note": "1s of O in benzaldehyde, bonded to C, and to Si of the surface; counted from free benzaldehyde's O bonded to C; its sort is unchecked against measurements", "r²SCAN": 1.95, "HSE06": 1.96, "PBEsol": 1.86}], "agreement": {"margin": 0.1, "all methods": {"on_each_member's_sign": {"agree": 4, "disagree": 0}, "on_each_pair's_order": {"agree": 6, "disagree": 0}}, "HSE06 against r²SCAN": {"on_each_member's_sign": {"agree": 4, "disagree": 0}, "on_each_pair's_order": {"agree": 6, "disagree": 0}, "mean_difference": 0.05, "mean_absolute_difference_as_percent_of_the_mean_size": 2.2, "mean_absolute_difference_in_changes_between_members_as_percent_of_their_mean_size": 13.1}, "PBEsol against r²SCAN": {"on_each_member's_sign": {"agree": 4, "disagree": 0}, "on_each_pair's_order": {"agree": 6, "disagree": 0}, "mean_difference": -0.11, "mean_absolute_difference_as_percent_of_the_mean_size": 4.9, "mean_absolute_difference_in_changes_between_members_as_percent_of_their_mean_size": 5.1}}}, {"quantity": "C 1s binding energy from the clean face's vacuum level, in eV", "methods_and_checks": ["Plane-wave PAW DFT in VASP 6.6.1, as the difference of total energies with and without a core hole, corrected on a surface for the hole's periodic images. Each functional takes the same structure, which r²SCAN+rVV10 in our DFT code relaxed, mostly from a learned potential's proposal. Each element's binding energies are tied to one measured line, so the functionals' agreement on their size shows little, and it's their changes between members that test them. The runs have a frozen core, and on our test molecules r²SCAN's 2p shifts of Al, Si, P and S were on average 6 to 7% larger than all-electron PySCF's, by up to 0.6 eV, and some metals' were off by as large a share or more. A small shift whose initial- and final-state parts nearly cancel can be off by a larger one. A member with unlike atoms of an element gives the sort that its note names. Unless the quantity names an element, that atom can be of another element from one member to the next, as the one that binds comes first. Outside metals each face has its own zero, its vacuum level, so a change of binding energy between faces includes that of their potentials, and spectra wouldn't show it as it stands. Members can differ in their site and coverage, and their own records have the known errors."], "members": [{"member": "MeCHO", "note": "1s of C in MeCHO, bonded to H, O and C; its own record has a doubt; its sort is unchecked against measurements. Its energy was slow to settle, probably as electrons drifted into a level that the hole pulls down, so every functional's value may include some or all of that transfer. Its values, but for PBEsol's, are from a second start, which stops sooner, with less transfer of electrons, and where a transfer is real the first may be the better.", "HSE06": 295.3, "PBEsol": 294.33}, {"member": "acetone", "note": "1s of C in acetone, bonded to O and 2 C; its own record has a doubt; its sort is unchecked against measurements. Its energy was slow to settle, probably as electrons drifted into a level that the hole pulls down, so every functional's value may include some or all of that transfer. Its values, but for PBEsol's, are from a second start, which stops sooner, with less transfer of electrons, and where a transfer is real the first may be the better.", "HSE06": 295.37, "PBEsol": 294.52}, {"member": "butanal", "note": "1s of C in butanal, bonded to H, O and C; its own record has a doubt; its sort is unchecked against measurements. Its energy was slow to settle, probably as electrons drifted into a level that the hole pulls down, so every functional's value may include some or all of that transfer. Its values, but for PBEsol's, are from a second start, which stops sooner, with less transfer of electrons, and where a transfer is real the first may be the better.", "HSE06": 295.03, "PBEsol": 294.18}, {"member": "benzaldehyde", "note": "1s of C in benzaldehyde, bonded to H, O and C; its own record has a doubt; its sort is unchecked against measurements. Its energy was slow to settle, probably as electrons drifted into a level that the hole pulls down, so every functional's value may include some or all of that transfer.", "HSE06": 294.04, "PBEsol": 293.51}]}, {"quantity": "shift from the substrate's own line, of a surface atom that the species has changed, in eV", "methods_and_checks": ["Plane-wave PAW DFT in VASP 6.6.1, as the difference of total energies with and without a core hole, corrected on a surface for the hole's periodic images. Each functional takes the same structure, which r²SCAN+rVV10 in our DFT code relaxed, mostly from a learned potential's proposal. Each element's binding energies are tied to one measured line, so the functionals' agreement on their size shows little, and it's their changes between members that test them. The runs have a frozen core, and on our test molecules r²SCAN's 2p shifts of Al, Si, P and S were on average 6 to 7% larger than all-electron PySCF's, by up to 0.6 eV, and some metals' were off by as large a share or more. A small shift whose initial- and final-state parts nearly cancel can be off by a larger one. A member with unlike atoms of an element gives the sort that its note names. Unless the quantity names an element, that atom can be of another element from one member to the next, as the one that binds comes first. Outside metals each face has its own zero, its vacuum level, so a change of binding energy between faces includes that of their potentials, and spectra wouldn't show it as it stands. Members can differ in their site and coverage, and their own records have the known errors."], "members": [{"member": "MeCHO", "note": "2p3/2 of surface Si bonded to 4 O, and to O of the species; its sort is unchecked against measurements", "r²SCAN": 0.76, "HSE06": 0.81, "PBEsol": 0.72}, {"member": "acetone", "note": "2p3/2 of surface Si bonded to 4 O, and to O of the species; its sort is unchecked against measurements", "r²SCAN": 0.68, "HSE06": 0.73, "PBEsol": 0.64}, {"member": "butanal", "note": "2p3/2 of surface Si bonded to 4 O, and to O of the species; its sort is unchecked against measurements", "r²SCAN": 0.72, "HSE06": 0.77, "PBEsol": 0.68}, {"member": "benzaldehyde", "note": "2p3/2 of surface Si bonded to 4 O, and to O of the species; its sort is unchecked against measurements", "r²SCAN": 0.54, "HSE06": 0.59, "PBEsol": 0.51}], "agreement": {"margin": 0.1, "all methods": {"on_each_member's_sign": {"agree": 4, "disagree": 0}, "on_each_pair's_order": {"agree": 3, "disagree": 0, "too_close_to_tell": 3}}, "HSE06 against r²SCAN": {"on_each_member's_sign": {"agree": 4, "disagree": 0}, "on_each_pair's_order": {"agree": 3, "disagree": 0, "too_close_to_tell": 3}, "mean_difference": 0.05, "mean_absolute_difference_as_percent_of_the_mean_size": 7.4, "mean_absolute_difference_in_changes_between_members_as_percent_of_their_mean_size": 0.0}, "PBEsol against r²SCAN": {"on_each_member's_sign": {"agree": 4, "disagree": 0}, "on_each_pair's_order": {"agree": 3, "disagree": 0, "too_close_to_tell": 3}, "mean_difference": -0.0375, "mean_absolute_difference_as_percent_of_the_mean_size": 5.6, "mean_absolute_difference_in_changes_between_members_as_percent_of_their_mean_size": 4.3}}}]}